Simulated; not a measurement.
{"formula": "Ta5MnRu4", "space_group": "P4/mmm", "property": "Bader charges", "method": {"name": "r²SCAN, with Bader's analysis of the density", "program": "our DFT code", "known_error": "In our tests on over 100 crystals, our DFT code's and VASP's mean charges of an element differed by 0.01 e in the median, and by about 0.3 e at most, in perchlorates, where our DFT code's match a calculation with all the electrons."}, "notes": ["Sites are numbered by element in the order of the structure's list, and are given only where an element's atoms differ by 0.05 e or more.", "A Bader charge is not an oxidation state: in a salt it's usually smaller, and in an alloy it also counts how the atoms share the space.", "Our own script averages the atoms' charges, and gives any maximum of the density on a bond between two like atoms of a non-metal or metalloid to those atoms.", "Electrons between the atoms, as in an electride, count as an atom's unless the density has a maximum there.", "The values leave out spin–orbit coupling."], "caution": "The crystal's structure or ground state is in some doubt; see the notes after the results.", "values": {"mean_charges_e": {"Ta": 1.1, "Mn": -0.67, "Ru": -1.21}, "charges_of_unlike_sites_e": {"Ta1": 1.29, "Ta2": 1.12, "Ta3": 1.0}, "mean_basin_volumes_Å3": {"Ta": 13.7, "Mn": 13.5, "Ru": 18.0}}, "structure": {"cell": {"a": 3.052, "c": 16.569}, "sites": [["Ta", "1a", 0, 0, 0], ["Ta", "2g", 0, 0, 0.205], ["Ta", "2g", 0, 0, 0.408], ["Mn", "1d", 0.5, 0.5, 0.5], ["Ru", "2h", 0.5, 0.5, 0.0969], ["Ru", "2h", 0.5, 0.5, 0.3122]], "relaxed_in": "r²SCAN", "starting_structure": "a calculated one from the Alexandria database"}, "ground_state": {"method": "r²SCAN", "program": "our DFT code", "energy_above_hull_meV_per_atom": 69, "magnetic_order": "antiferromagnetic", "kind_of_order_is_decided_in_this_method": false}, "notes_on_the_results": {"notes": ["The remaining notes are on the crystal's structure and ground state.", "The magnetic order is undecided, since the lowest states are too close to rank with confidence. DFT often gives a metal weak moments that the real one lacks, so this one's may not be real."]}, "run_times": {"this_property": ["Our DFT code, r²SCAN single point with Bader charges (20 atoms, 288 k-points, spin-polarised): 1.9 min on 16 vCPUs (AMD EPYC)."]}}